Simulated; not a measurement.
{"formula": "MoFe2B4", "space_group": "Immm", "property": "altermagnetism and spin splitting", "method": {"name": "r²SCAN", "program": "dft", "known_error": "Its classing of a given order agreed with a second analysis for all 137 antiferromagnets in our tests, so it is as sure as the calculated order and structure."}, "notes": ["The remaining notes are on the crystal's structure and ground state.", "r²SCAN puts the magnetic metals Cr, Fe and Co too low in energy beside many of their compounds, so one that has been made can seem unstable, most of all where that element is among its competing phases.", "r²SCAN can give a metal moments that are too large, or that the real one lacks, and can choose the wrong order."], "caution": "The crystal's structure or ground state is in some doubt; see the notes after the results.", "structure": {"cell": {"a": 2.968, "b": 3.103, "c": 12.721}, "sites": [["Mo", "2a", 0, 0, 0], ["Fe", "4j", 0.5, 0, 0.1842], ["B", "4i", 0, 0, 0.4273], ["B", "4j", 0.5, 0, 0.3504]], "relaxed_in": "r²SCAN", "starting_structure": "a calculated one from the Materials Project"}, "values": {"is_altermagnet": false, "largest_spin_moment_within_a_sphere_μB": 1.92}, "ground_state": {"method": "r²SCAN", "program": "dft", "energy_above_hull_meV_per_atom": 30, "magnetic_order": "antiferromagnetic"}, "notes_on_the_results": {"notes": ["In the calculated order, spins are opposed in half of the Fe–Fe pairs at 2.72 Å and in none at 2.97 Å. The real crystal's pattern can be another.", "It isn't an altermagnet, since a translation takes one spin's atoms to the other's, which makes the two spins' bands the same at every k-point. None of the orders that were searched is one.", "The remaining notes are on the crystal's structure and ground state.", "In its magnetic order, a distortion strains the crystal by up to 0.2%, which is averaged out in the structure that is given."]}}